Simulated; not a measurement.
{"formula": "CuMnNbS4", "space_group": "Imma", "property": "magnetic moments under pressure", "method": {"name": "r²SCAN, from cells of slightly less and more volume with the shape and atoms relaxed, at 0 K", "program": "dft", "known_error": "In our tests of r²SCAN on three strongly magnetic metals, the net moment's fall with pressure was within 12% of the measured one in two of them, but three times too small in YFe₂, and in 29 crystals whose d ln m/d ln V was 1 or more, another meta-GGA found no magnetic order in half, and typically differed by a factor of two in the rest."}, "notes": ["The remaining notes are on the crystal's structure and ground state.", "Without a U, r²SCAN can turn an insulating sulfide or selenide with moments into a metal, as r²SCAN did GaV₄S₈ in our tests, though most such metals had no gap in HSE06 either.", "r²SCAN can give a metal moments that are too large, or that the real one lacks, and can choose the wrong order."], "values": {"log_moment_slope_with_log_volume": 0.51, "hydrostatic_bulk_modulus_GPa": 80.0}, "structure": {"cell": {"a": 6.953, "b": 7.189, "c": 10.323}, "sites": [["Cu", "4e", 0, 0.25, 0.6187], ["Mn", "4a", 0, 0, 0], ["Nb", "4c", 0.25, 0.25, 0.25], ["S", "8h", 0, 0.0052, 0.2518], ["S", "8i", 0.2382, 0.25, 0.0104]], "relaxed_in": "r²SCAN", "starting_structure": "a calculated one from the Alexandria database"}, "ground_state": {"method": "r²SCAN", "program": "dft", "energy_above_hull_meV_per_atom": 41, "magnetic_order": "antiferromagnetic"}, "notes_on_the_results": {"notes": ["With 2% less and more volume (steps of 0.02 in ln V), and the shape and atoms relaxed, in the same magnetic order, the pressure changes by +1.66 and −1.54 GPa, which is a bulk modulus of 80.0 GPa. Each 1% of volume changes a by 0.31%, b by 0.19% and c by 0.49%.", "The integral of the spin density's size, which is 0.67 μB per atom, changes by −1.08% when squeezed and by +0.97% when stretched, so d ln m/d ln V is 0.51."]}, "run_times": {"this_property": ["r²SCAN relaxation in a fixed cell, 6 runs (14 atoms, 7×7×7 k-mesh, spin-polarised): from 53 s (2 steps) to 96 s (5 steps) on 16 vCPUs (Intel Xeon), summing to 7.0 min."]}}